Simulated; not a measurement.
{"formula": "YRhAgAu", "space_group": "Pmmm", "property": "orbital make-up of the electronic states", "method": {"name": "r²SCAN, with Löwdin's projections of the states", "program": "our DFT code", "known_error": "In our tests on 61 crystals, our DFT code and VASP agreed within 0.05 eV on a centre and 1 point on a share nine times in ten, but another choice of orbitals often changes a share by 10 to 60% of itself, and typically moves a centre by 0.1 eV, or by 0.3 for an early metal's d and 0.7 for a metal's p."}, "notes": ["Our DFT code projects the states on free atoms' orbitals, made orthogonal by Löwdin's method, and our own script averages over energy, so counts and shares are approximate.", "A shell's centre is the mean energy of the middle 80% of its filled states, over all its element's atoms, and its marks are the means around their 10% and 90% points. Its count includes its share of the bonds, so a formally empty shell has one too.", "Energies are from the Fermi level, and states are counted down to −12 eV, or −17 for Y 4d. A shell may have gaps between its marks, so its centre is a mean and needn't be a level. Weight in a distant band can pull a mark far out, and the centre too.", "Densities of states are of both spins, and are converged to about 5%, except beside narrow peaks and in dips. Those at the Fermi level are averaged over about 0.1 eV, so beside a steep edge they take in its tail.", "The d shell of Y is wide enough to take in part of the neighbours' states, so its weight in the filled states and at the Fermi level can be too high.", "These states are calculated without spin–orbit coupling, which would split Au 5d."], "caution": "Some of these results are doubtful; see the notes after them.", "values": {"filled_shells": {"Y 4d": {"electrons_per_atom": 2.1, "centre_eV": -3.41, "lower_mark_eV": -6.2, "upper_mark_eV": -1.1}, "Rh 4d": {"electrons_per_atom": 8.6, "centre_eV": -2.25, "lower_mark_eV": -4.1, "upper_mark_eV": -1.4}, "Ag 4d": {"electrons_per_atom": 9.8, "centre_eV": -5.48, "lower_mark_eV": -6.5, "upper_mark_eV": -3.9}, "Au 5d": {"electrons_per_atom": 9.6, "centre_eV": -5.28, "lower_mark_eV": -6.4, "upper_mark_eV": -3.6}}, "states_at_the_fermi_level_per_eV_per_atom": 0.11, "mean_states_per_eV_per_atom_in_ranges_from_the_fermi_level": {"−1.5 to 0 eV": 0.37, "−0.3 to 0 eV": 0.12, "0 to 0.3 eV": 0.11, "0 to 1.5 eV": 0.57}, "shares_at_the_fermi_level_percent": {"Y 4d": 23, "Rh 4d": 14, "Ag 4d": 5, "Au 5d": 4, "the rest": 54}, "states_at_the_fermi_level_per_eV_per_atom_of_its_element": {"Y 4d": 0.1, "Rh 4d": 0.06, "Ag 4d": 0.022, "Au 5d": 0.019}}, "structure": {"cell": {"a": 4.002, "b": 4.095, "c": 4.428}, "sites": [["Y", "1a", 0, 0, 0], ["Rh", "1f", 0.5, 0.5, 0], ["Ag", "1g", 0, 0.5, 0.5], ["Au", "1d", 0.5, 0, 0.5]], "relaxed_in": "r²SCAN", "starting_structure": "a calculated one from the Alexandria database"}, "ground_state": {"method": "r²SCAN", "program": "our DFT code", "energy_above_hull_meV_per_atom": 58, "magnetic_order": "none"}, "notes_on_the_results": {"notes": ["Within 1.5 eV of the Fermi level the density of states, per eV and atom and averaged over about 0.1 eV, is highest (0.91) at the lower end of that range. Within 1.5 eV of the Fermi level it is lowest (0.10) at +0.05 eV.", "The rest of the states lies in shells that aren't named, such as most elements' outer s, or in no orbital, as between the atoms. At the Fermi level it is so large that the named shells are a poor description. Most metals' empty p shells aren't projected on, so their neighbours' counts and shares take in part of that weight."]}, "run_times": {"this_property": ["Our DFT code, r²SCAN single point with density of states (4 atoms, 648 k-points, 3,840-point k-mesh for the density of states): 34 s on 4 vCPUs (AMD EPYC)."]}}